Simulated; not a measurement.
{"formula": "CuN4S4Cl2", "space_group": "Pnma", "property": "magnetic ordering temperature, exchange couplings and magnons", "method": {"name": "r²SCAN+rVV10 fit to collinear orders' energies, with a classical Monte Carlo", "program": "The DFT code and UppASD 6.0.2", "known_error": "Our tests had too few crystals with such spins to give its error."}, "notes": ["These values belong to the calculated collinear order, which may well not be the real one, and another order would have others.", "The couplings are from the energies of collinear orders, with the relaxed crystal held. 12 runs were made, in cells of up to 88 atoms. The k-meshes have 6 to 12 points.", "This fit gave KCuF₃ five times its measured temperature, so with spins on Cu its temperatures may be far too high.", "The model leaves out anisotropy, which can hold a collinear order against a small gain.", "The Curie–Weiss temperature is much rougher than an ordering temperature, and can have the wrong sign where couplings compete.", "A coupling's neighbours are the number of such pairs that an atom of its first site has, on average.", "With the same couplings, quantum spins S would have mean-field and Curie–Weiss temperatures (S + 1)/S times as large as these classical ones.", "The remaining notes are on the crystal's structure and ground state.", "Without a U, the gap in r²SCAN+rVV10 of a compound with moments on an open d shell can be several times too narrow.", "r²SCAN+rVV10 can choose the wrong magnetic order, or give one to a crystal that really has none."], "caution": "Some of these results are doubtful; see the notes after them.", "values": {"neel_temperature_K": null, "mean_field_temperature_K": null, "curie_weiss_temperature_K": 3.1, "model_keeps_the_order": false, "magnon_bandwidth_meV": null, "mean_spins_with_what_they_induce_μB": {"Cu": 1.0}, "chief_couplings": [{"pair": "Cu–Cu", "distance_Å": 3.28, "neighbours": 2, "spins": "half opposed", "J_meV": 8.9}, {"pair": "Cu–Cu", "distance_Å": 6.48, "neighbours": 2, "spins": "opposed", "J_meV": -1.0}, {"pair": "Cu–Cu", "distance_Å": 6.56, "neighbours": 2, "spins": "opposed", "J_meV": -7.5}, {"pair": "Cu–Cu", "distance_Å": 7.26, "neighbours": 4, "spins": "half opposed", "J_meV": -0.01}]}, "structure": {"cell": {"a": 18.743, "b": 6.557, "c": 6.478}, "sites": [["Cu", "4a", 0, 0, 0], ["N", "8d", 0.1273, 0.0543, 0.1262], ["N", "8d", 0.2142, 0.0535, 0.4347], ["S", "4c", 0.1695, 0.25, 0.0291], ["S", "4c", 0.256, 0.25, 0.3427], ["S", "8d", 0.1302, 0.0467, 0.3774], ["Cl", "4c", 0.0152, 0.25, 0.7591], ["Cl", "4c", 0.4623, 0.25, 0.2791]], "relaxed_in": "r²SCAN+rVV10", "starting_structure": "a measured one from the Crystallography Open Database"}, "ground_state": {"method": "r²SCAN+rVV10", "program": "dft", "energy_above_hull_meV_per_atom": 410, "magnetic_order": "antiferromagnetic"}, "notes_on_the_results": {"notes": ["They are fitted to E = −Σ J e·e over pairs of unit vectors, so a positive J favours parallel spins. There are 5 couplings, out to 9.9 Å, which take in those of longer bonds. Of the couplings, 1 is too small to tell from none, and taken as none. The fit misses the energies by 0.01 meV per spin, where those energies span 26 meV per spin.", "All of one atom's couplings add up to: Cu +17.1 meV. In such a sum each counts as positive where it favours this order. In the model, parallel spins lie 8.1 meV per spin above this order, with the structure held.", "Cooled in UppASD, the model ends in a spiral or canted state, 1.3 meV per spin below this order. That gain is 13.5% of the cooled state's energy. In that state the Cu–Cu pairs at 3.28 Å that are opposed in this order have a mean cosine of +0.28, and the Cu–Cu pairs at 3.28 Å that are parallel in this order have a mean cosine of +0.28.", "In a classical Monte Carlo (UppASD) the cooled state orders at 22 K, against 75 K in mean field. Since that state isn't the collinear order that was calculated, neither of its temperatures is given as a value. In one direction its order has next to no stiffness, since its layers or chains are hardly coupled or since couplings cancel, and a lone layer or chain of such spins never quite orders. So the Monte Carlo's figure is only an estimate: the temperature at which the order spreads across the finite sample that was simulated, or across one of its layers. Whether and where the real crystal orders would depend on its anisotropy and on quantum fluctuations, which are left out."]}, "run_times": {"this_property": ["r²SCAN+rVV10 single point, 12 runs (spin-polarised): from 16 s (44 atoms, 12 k-points) to 39 s (88 atoms, 6 k-points) on 16 vCPUs (Intel Xeon), summing to 5.3 min.", "UppASD, classical Heisenberg Monte Carlo temperature scan with the model's ground state (8 spins and 40 couplings per cell, supercells of some thousands of spins): 41 s on 16 vCPUs (Intel Xeon).", "Together these used 95 vCPU-minutes."]}}